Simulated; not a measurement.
{"formula": "YB6", "space_group": "Pm-3m", "property": "sound speeds, the Debye temperature, and rough estimates of the thermal conductivity", "method": {"name": "Christoffel's equation for sound, starting from the crystal as relaxed in BEEF-vdW", "program": "VASP 6.6.1", "run_in": "BEEF-vdW", "by_quantity": ["Debye temperature, longitudinal speed of sound, transverse speed of sound: BEEF-vdW, from the elastic constants"], "in_general": "The elastic constants, from strained cells in the ground state's own method, give the speeds and the Debye temperature. Cahill's model gives the conductivity of a glass, and Slack's formula a rough one for the crystal, with no scattering calculated and the anharmonicity guessed from Poisson's ratio. In our test on 51 measured crystals, with r²SCAN's elastic constants, Slack's was typically off by a factor of 2.6, either way. The ground state's own program gives the stresses. Our own scripts fit the elastic constants to them, and apply the published formulas."}, "values": {"longitudinal_sound_speed_of_a_polycrystal_in_km/s": 8.57, "shear_sound_speed_of_a_polycrystal_in_km/s": 4.5, "Debye_mean_of_the_sound_speeds_in_km/s": 4.5, "highest_sound_speed_in_any_direction_in_km/s": 11.07, "lowest_sound_speed_in_any_direction_in_km/s": 2.9, "acoustic_impedance_of_a_polycrystal_in_MRayl": 31.8, "Debye_temperature_from_the_elastic_constants_in_K": 626, "least_lattice_thermal_conductivity_at_300_K_by_Cahill's_model_in_W/(m_K)": 1.52, "lattice_thermal_conductivity_at_300_K_by_Slack's_formula_in_W/(m_K)": null}, "structure": {"cell": {"a": 4.097}, "sites": [["Y", "1a", 0, 0, 0], ["B", "6f", 0.1986, 0.5, 0.5]], "relaxed_in": "BEEF-vdW", "starting_structure": "a calculated one from the Materials Project"}, "notes_on_the_results": {"notes": ["Sound, from the elastic constants by VASP's BEEF-vdW: in a polycrystal 8.57 km/s lengthwise and 4.50 in shear, from a bulk modulus of 172 GPa, a shear modulus of 75.3 GPa and a density of 3.71 g/cm³. Its acoustic impedance is 31.8 MRayl.", "The three waves' speeds in km/s are 11.07, 2.90 and 2.90 along a. Over all directions they range from 2.90 to 11.07.", "Debye temperature: 626 K, from a mean speed of 4.50 km/s, which is over the single crystal's directions and weights the slowest waves most.", "Cahill's model gives 1.52 W/(m K) at 300 K for the conductivity that its lattice would have as a glass, which is roughly the least that it could have.", "In BEEF-vdW it is a metal, whose electrons carry and scatter heat, so Slack's estimate is left out."]}, "run_times": {"this_calculation": ["The learned potential PET-OMat, finite-difference Hessian to precondition DFT's relaxation, 2 runs (7 atoms): 5 s each on 4 vCPUs (AMD EPYC).", "VASP, BEEF-vdW relaxation in a fixed cell for the elastic constants, 2 runs (7 atoms, 17×17×17 k-mesh, 3 steps): 4.2 to 6.7 min each on 16 vCPUs.", "Together these used 2.9 vCPU-hours."]}}